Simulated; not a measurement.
{"fragment": "CF3", "formula": "CF3", "covered_by": "N*, 4 in the cell, or 4.0 a nm²", "face": "Rh(111)", "about": "Part of a network of reactions for the thermal atomic layer deposition of Rh on itself. The slab was cut from the crystal at rev-vdW-DF2's lattice (a = 3.811 Å), and is 6.6 Å thick, with its lowest 50% of atoms held. In rev-vdW-DF2's tests of this slab with Cl, CO and an adatom, a finer k-mesh than the energies' moved an energy of adsorption by up to 0.01 eV (0.6%), a wider cell (where the site was the same) by 0.04 eV (2.1%), and more held layers by 0.06 eV (3.0%), where the percentages are of those energies' mean size. The clean slab has no moment in rev-vdW-DF2, but r²SCAN+rVV10 has a magnetic state that is 3 meV an atom lower, which isn't used.", "method": "Plane-wave PAW DFT in our DFT code. rev-vdW-DF2 made the structures and vibrations, from starts that learned potentials proposed, and r²SCAN+rVV10, optB88-vdW and RPBE are single points on those structures. optB88-vdW is close kin to rev-vdW-DF2, so their agreement shows little. RPBE has no dispersion, so it binds large fragments too weakly, to the slab and to each other. A star marks what is adsorbed. Energies are electronic, with no zero-point energy unless they say so. PET-MAD ran with D3 dispersion. The slab is Rh64, with its lowest 32 atoms held, in a cell of 1.01 nm² by 22.5 Å, with a dipole correction. Its k-mesh is 2×2 shifted for structures and 3×3 shifted for energies, which are extrapolated from a Gaussian smearing of 0.2 eV. Each energy had a search for lower electronic states. rev-vdW-DF2's also tested for a magnet, and the other methods have spin only where it found one. In a bond or a structure the slab's atoms are marked (s) and the layer's (l), and z is from the slab's highest atom under the layer alone. Atoms count as bonded within 1.22 times the sum of their covalent radii plus 0.1 Å, and hollows of different stacking aren't told apart. Wavenumbers are with the slab held still, so by the reduced mass the stretch of a bond to one of its atoms is too low, by up to about half where that atom is much the lighter. The layer is held still too, so the stretch of a heavy atom's bond to one of its light atoms can be several times too low. The layer's copies are spectators, and whatever the equation names is added to them. Every structure has that same count, which stay whole on the slab but are arranged anew, and its energy is taken against the layer alone, as its own search arranged it, which needn't be the lowest way. What is added can squeeze the spectators into the rest of a small cell, which can cost more than on a wide face at this coverage. Only a metal atom that is added, bare or in a complex, may bond to spectators, and not if one of its ligands is their like. Any other bond to one counts as another species, and so as another step. Whether such a layer would form, or last at a process's temperature, isn't tested here.", "the_layer_alone_in_rev-vdW-DF2": {"copies_by_their_bonds": {"N to 3 Rh": 4}}, "known_errors": ["Against 9 binding energies of H, O and small molecules on Ru, Rh and Ir, derived from measurements, the mean absolute error was 0.33 eV (29% of the mean size) in rev-vdW-DF2, 0.49 (43%) in r²SCAN+rVV10, 0.33 (29%) in optB88-vdW and 0.29 (25%) in RPBE. In rev-vdW-DF2, all of them were too strong. RPBE's error is mostly that of NH₃ and two alkanes, which it binds too weakly or not at all. In rev-vdW-DF2, 7 differences between them of over 0.2 eV (0.61 on average) were 25% off, and 100% had the right sign. So rev-vdW-DF2 missed our pass mark (0.2 eV and 25%, with differences under 50% off and 85% right in sign). Trends between faces are barely tested. No measured case had a halogen, a precursor or a large ligand, or was on Mo or a compound.", "That check is of clean faces. Among spectators only two values were checked, water's binding among O on Ru and CO's barrier to burning among O on Rh (with 0.44 of a layer, against the measured 0.5), and the mean absolute error was 0.18 eV (20% of the mean size) in rev-vdW-DF2, 0.33 (37%) in r²SCAN+rVV10, 0.18 (21%) in optB88-vdW and 0.27 (30%) in RPBE. These are too few for a pass.", "A lower arrangement may exist. A fragment that is no step's reactant has seldom had such a start.", "Of 161 random states and tops on covered faces, a search twice as long from another seed found one lower by over 0.1 eV for 29 (18%), by 1.12 eV at most, and only a higher one for 25. It found one for 1 of the 2 that had none.", "In 14 random cases with no spin in the narrower cells, VASP's r²SCAN+rVV10 gave the saddles' heights over their two ends within 0.008 eV of this program's on average (1.0% of their mean size), and 0.04 eV at worst."], "search": "The learned potential PET-MAD relaxed 72 starts, and then 32 changes to the lowest. Some were set aside, as it bonded to a spectator (2 starts). Another learned potential relaxed the lowest again. DFT relaxed 3 of the proposed structures.", "reaction": "3 HF(g) + CH4(g) → CF3* + 3.5 H2(g)", "its_energy_eV": {"covered": {"rev-vdW-DF2": 2.21, "r²SCAN+rVV10": 2.1, "optB88-vdW": 2.08, "RPBE": 3.22, "range": "1.14 eV, 47% of their mean size (0.13 eV without RPBE)", "signs": "agree"}, "clean": {"rev-vdW-DF2": 2.1, "r²SCAN+rVV10": 2.0, "optB88-vdW": 1.96, "RPBE": 2.98}}, "rise_from_the_clean_face_eV": {"rev-vdW-DF2": 0.11, "r²SCAN+rVV10": 0.1, "optB88-vdW": 0.12, "RPBE": 0.24, "range": "0.14 eV, 98% of their mean size (0.02 eV without RPBE)", "signs": "agree"}, "in_rev-vdW-DF2": {"bonded": "C to 1 Rh", "bonded_on_the_clean_face": "C to 1 Rh", "bonds_to_the_slab_Å": {"C2–Rh(s)": [2.05]}, "own_bonds_Å": {"F1–C2": 1.37, "C2–F3": 1.36, "C2–F4": 1.36}, "bader_charge_e": -0.29, "bader_charges_e": {"F1": -0.63, "C2": 1.59, "F3": -0.63, "F4": -0.62}, "work_function_eV": {"the_layer_alone": 5.8, "with_it": 6.14}, "wavenumbers_cm-1": "43 64 68 216 222 224 494 495 687 971 986 988", "to_the_nearest_spectators_Å": ["F4–N(l) 3.19", "F4–N(l) 3.21", "F1–N(l) 3.34"], "structure_Å": "F1 0.00 0.00 2.68; C2 -1.09 -0.63 2.15; F3 -2.18 0.01 2.68; F4 -1.09 -1.89 2.67; Rh(s) -1.08 -0.65 0.10; N(l) -3.79 -2.27 1.01; N(l) 1.62 -2.28 1.01; N(l) 1.61 2.41 1.01"}, "run_times": ["a search for a fragment's layers with the learned potential PET-MAD (84 atoms): 974 s on 16 vCPUs (AMD EPYC).", "anneals by molecular dynamics, and relaxations with a learned potential, and not DFT (68 atoms): 95 s on one shared H100.", "relaxations with a learned potential, and not DFT, 2 runs (68 to 72 atoms): 1 s each on one shared H100.", "rev-vdW-DF2 relaxation of a slab in our DFT code, 7 runs (68 to 72 atoms): 28 to 203 s each on 16 vCPUs (AMD EPYC, Intel Xeon).", "rev-vdW-DF2 single point on a slab in our DFT code, with a search for lower electronic states, 3 runs (68 to 72 atoms): 59 to 815 s each on 16 vCPUs (AMD EPYC, Intel Xeon).", "a search for a fragment's poses with the learned potential PET-MAD (68 atoms): 298 s on 16 vCPUs (AMD EPYC).", "a search for a fragment's poses among spectators with the learned potential PET-MAD (72 atoms): 198 s on 16 vCPUs (AMD EPYC).", "r²SCAN+rVV10 single point on a slab in our DFT code, with a search for lower electronic states, 2 runs (68 to 72 atoms): 112 to 287 s each on 16 vCPUs (AMD EPYC, Intel Xeon).", "optB88-vdW single point on a slab in our DFT code, with a search for lower electronic states, 2 runs (68 to 72 atoms): 33 to 64 s each on 16 vCPUs (AMD EPYC, Intel Xeon).", "RPBE single point on a slab in our DFT code, with a search for lower electronic states, 2 runs (68 to 72 atoms): 34 to 42 s each on 16 vCPUs (AMD EPYC).", "rev-vdW-DF2 force constants of an adsorbate by finite differences in our DFT code (72 atoms): 258 s on 16 vCPUs (AMD EPYC)."]}